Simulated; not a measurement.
{"formula": "Ga2AlSb3", "space_group": "I-4m2", "property": "point defect", "of": {"defect": "O on Sb's site", "site": ["Sb", "4f", 0, 0.5, 0.584]}, "method": {"name": "r²SCAN+rVV10 supercell at one k-point, searched from several starting structures in PBEsol, corrected for its size, and set against HSE06's band edges", "program": "VASP 6.6.1, with our DFT code for the band edges and the permittivity, and pydefect 0.10.1 for the correction", "known_error": "Twenty donors' levels were 0.15 eV from measured ones on average, but the seven deeper than 0.1 eV were 0.4 off and the worst 1.4; formation energies were 0.5 eV off for Schottky and Frenkel pairs, nearly all in halides, and a like calculation of neutral oxygen vacancies was 0.8 eV off."}, "notes": ["Charges from +1 to −3 were calculated, in a supercell of 54 atoms whose images lie 13.0 Å apart. There, at one mean-value k-point, away from Γ, VASP relaxed 20 defect structures with PBEsol, and then, with r²SCAN+rVV10, the best at each charge that the defect held. A relaxation stops, often at its first step in the second functional, once it is predicted to gain under 4 meV more in the first or 8 meV in the second, and that gain is counted. One that runs out of steps may have up to 50 meV left. The size correction (after Kumagai and Oba) uses a static permittivity of 14.3 to 14.4 by axis. Of two sites it is on the one that is lowest at a charge of +1, by 1.77 eV in PBEsol. Its other charges were started only there, and on another site its levels may differ.", "O₂ is taken as no richer than at 1000 K and 1 bar, and all else is at 0 K.", "The remaining notes are on the crystal's structure and ground state.", "Without spin–orbit coupling, a narrow gap in r²SCAN+rVV10 of a compound of Sb, Te, Hg or Tl can be too wide as well as too narrow.", "With spin–orbit coupling a gap in r²SCAN+rVV10 is usually too narrow, so it needn't be nearer the real one than the gap without."], "caution": "Some of these results are doubtful; see the notes after them.", "values": {"host_band_gap_eV": 1.18, "stable_charges": [1, 0, -1, -2, -3], "transition_levels": [{"charges": "+1/0", "above_valence_band_eV": 0.44, "below_conduction_band_eV": 0.74}, {"charges": "0/-1", "above_valence_band_eV": 0.5, "below_conduction_band_eV": 0.68}, {"charges": "-1/-2", "above_valence_band_eV": 0.88, "below_conduction_band_eV": 0.3}, {"charges": "-2/-3", "above_valence_band_eV": 1.07, "below_conduction_band_eV": 0.11}], "formation_energy_with_fermi_level_at_valence_band_top_eV": {"+1": 2.99, "0": 3.43, "-1": 3.93, "-2": 4.81, "-3": 5.88}, "formation_energy_with_fermi_level_in_mid_gap_eV": 3.34, "growth_for_these_energies": {"favours_the_defect": "most", "chemical_potentials_from_elements_at_0_K_eV": {"O": -5.57, "Sb": -0.41}, "in_equilibrium_with": ["elemental Ga", "solid AlSb from the Materials Project", "solid GaSb from the Materials Project", "solid Al₂O₃ from the Materials Project"]}, "unpaired_electrons": {"+1": 0, "0": 1, "-1": 0, "-2": 1, "-3": 0}, "capture_of_a_carrier": {"charge_before": 0, "captures": "electron", "zero_phonon_line_eV": 0.68, "relaxation_energy_eV": 0.32, "mean_phonon_energy_meV": 20, "huang_rhys_factor": null, "classical_barrier_to_nonradiative_capture_eV": 0.1, "emission_peak_if_radiative_eV": 0.36, "emission_width_at_300_K_eV": 0.31}}, "structure": {"cell": {"a": 4.329, "c": 18.37}, "sites": [["Ga", "4e", 0, 0, 0.3328], ["Al", "2a", 0, 0, 0], ["Sb", "2c", 0, 0.5, 0.25], ["Sb", "4f", 0, 0.5, 0.584]], "relaxed_in": "r²SCAN+rVV10", "starting_structure": "a guess, made by putting other elements into another crystal's structure, and relaxing or resizing it with learned potentials"}, "ground_state": {"method": "r²SCAN+rVV10", "program": "our DFT code", "energy_above_hull_meV_per_atom": 3, "magnetic_order": "none"}, "notes_on_the_results": {"notes": ["Aligned by the mean electrostatic potential, HSE06's valence-band top lies 0.16 eV below r²SCAN+rVV10's, and its conduction-band bottom 0.19 eV above r²SCAN+rVV10's, whose gap is 0.83 eV with the supercell's settings. These values leave out spin–orbit coupling, which narrows the ground state's gap by 0.21 eV. Unless it is said below, a deep level stays put while those edges move, so its depth changes by that edge's shift.", "At a charge of +1, it has 2 Al at 1.75 Å, where Sb had 2 Ga at 2.65 Å and 2 Al at 2.66 Å (of which 2 Ga are now 3.72 to 3.79 Å away), and lies 0.9 Å off the site. At a charge of 0, with one unpaired electron and 50% of the atoms' spin on two Ga, it has 2 Al at 1.75 Å, where Sb had 2 Ga at 2.65 Å and 2 Al at 2.66 Å (of which 2 Ga are now 3.27 to 3.52 Å away), and lies 0.9 Å off the site. At a charge of −1, it has 2 Al at 1.76 Å and 1 Ga at 2.69 Å, where Sb had 2 Ga at 2.65 Å and 2 Al at 2.66 Å (of which 1 Ga is now 3.57 Å away), and lies 1.0 Å off the site, and one Ga atom has moved 0.7 Å towards the defect's site. At a charge of −2, with one unpaired electron and 44% of the atoms' spin on two Ga, it has 2 Al at 1.75 Å and 1 Ga at 2.80 Å, where Sb had 2 Ga at 2.65 Å and 2 Al at 2.66 Å (of which 1 Ga is now 3.15 Å away), and lies 1.2 Å off the site, and one Ga atom has moved 1.0 Å towards the defect's site. At a charge of −3, it has 2 Al at 1.74 Å, where Sb had 2 Ga at 2.65 Å and 2 Al at 2.66 Å (of which 2 Ga are now 2.97 to 3.09 Å away), and lies 1.5 Å off the site, and one Ga atom has moved 1.2 Å towards the defect's site.", "These energies put the crystal 3 meV per atom above its competing phases of other formulas, which is within the functional's error, so it is taken as level with them, which narrows the chemical potentials' range or fixes them.", "At a charge of 0 the defect can capture an electron from the conduction-band bottom, which frees 0.68 eV. The atoms then move, by 7.8 amu^½ Å in mass-weighted distance, and give 0.32 eV to phonons, so the emission peaks at 0.36 eV. Of that relaxation, 0.02 eV is the correction for the cell's size, mostly for the ions' polarisation beyond it. The motion and its forces are only those within the cell. By the forces that set off that motion, the phonons' mean energy is 20 meV, and so the Huang–Rhys factor is 16. That makes the band 0.19 eV wide at half its height in the cold, and 0.31 eV at 300 K. The two states' parabolas cross 0.10 eV up, which is the classical barrier to capture without light. Any error in HSE06's gap passes into these energies. Stiff modes rule the phonons' mean energy, and far softer ones the atoms' motion, so that Huang–Rhys factor can't be trusted. In our tests in GaN, this method's emission peaks were 0.15 to 0.9 eV too low.", "That near the conduction-band bottom, and at so high a charge, (−2/−3) may not lie in the gap at all, given the error of the correction for the cell's size.", "The level (−2/−3) lies inside r²SCAN's own conduction band, and would leave the gap if it moved with that edge to HSE06's. The charges 0 and −2 are stable by 0.10 eV at most, which is within this method's error, so they may not all be stable. Only the nearest neighbours are listed, so longer bonds may be left out."]}, "run_times": {"this_property": ["Our DFT code, r²SCAN single point, 2 runs (6 atoms): 6 s (64 k-points) and 9 s (243 k-points) on 4 vCPUs (AMD EPYC).", "Our DFT code, r²SCAN single point with band energies, 3 runs (6 atoms, 147 k-points): from 7 s (bands at 4 k-points) to 14 s (bands at 92 k-points) on 4 vCPUs (AMD EPYC), summing to 29 s.", "Our DFT code, HSE06 single point with band energies (6 atoms, 147 k-points, bands at 3 k-points): 72 s on 16 vCPUs (AMD EPYC).", "Our DFT code, r²SCAN DFPT Γ-point phonons, permittivity and Born charges with their ground state (6 atoms, 147 k-points, 1,176-point k-mesh for the density and further k-points of its own for the field's response): 53 s on 16 vCPUs (AMD EPYC).", "pydefect, finite-size charge corrections, 23 runs: 2 s each on 4 vCPUs (Intel Xeon), summing to 46 s.", "Its runs, timed or not, include those on the perfect crystal, and any on an element, but not those behind its hull of competing phases."]}}